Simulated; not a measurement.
{"formula": "Fe3GeC", "space_group": "C2/c", "property": "band gap", "method": {"name": "HSE06, without phonons or spin–orbit coupling", "program": "dft", "known_error": "In our tests HSE06 closed several narrow gaps, of up to 0.3 eV, and an optical one of 0.75 eV. A zero can also be false where the real crystal has a lower symmetry."}, "notes": ["The remaining notes are on the crystal's structure and ground state.", "r²SCAN puts the magnetic metals Cr, Fe and Co too low in energy beside many of their compounds, so one that has been made can seem unstable, most of all where that element is among its competing phases.", "A non-collinear magnetic order, of which none was calculated, may be lower.", "r²SCAN can give a metal moments that are too large, or that the real one lacks, and can choose the wrong order."], "caution": "The crystal's structure or ground state is in some doubt; see the notes after the results.", "structure": {"cell": {"a": 9.098, "b": 5.364, "c": 5.39, "beta": 121.73}, "sites": [["Fe", "4e", 0, 0.7099, 0.25], ["Fe", "8f", 0.233, 0.0462, 0.6959], ["Ge", "4e", 0, 0.2373, 0.25], ["C", "4c", 0.25, 0.25, 0]], "relaxed_in": "r²SCAN", "starting_structure": "a calculated one from the Alexandria database"}, "values": {"band_gap_eV": 0.0}, "ground_state": {"method": "r²SCAN", "program": "dft", "energy_above_hull_meV_per_atom": 206, "band_gap_eV": 0.0, "magnetic_order": "antiferromagnetic", "kind_of_order_is_decided_in_this_method": false}, "notes_on_the_results": {"notes": ["The valence and conduction bands overlap, by at least 0.47 eV.", "The remaining notes are on the crystal's structure and ground state.", "The crystal's relaxation began in space group I4/mcm with 10 atoms in the primitive cell, and didn't keep that symmetry.", "The magnetic order is undecided, since the lowest states are too close to rank with confidence."]}, "run_times": {"this_property": ["HSE06 single point with band energies (10 atoms, 5×5×5 k-mesh, bands at 15 k-points, spin-polarised): 94 s on 16 vCPUs (AMD EPYC).", "HSE06 single point (10 atoms, 5×5×5 k-mesh, spin-polarised): 66 s on 16 vCPUs (AMD EPYC).", "Together these used 43 vCPU-minutes."]}}